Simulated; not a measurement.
{"step": "CH3CH2I* → C2H5* + I*", "covered_by": "(EtCp)*, 4 in the cell, or 2.3 a nm²", "abbreviations": {"EtCp": "ethylcyclopentadienyl, C7H9"}, "face": "Mo(110)", "about": "Part of a network of reactions for the thermal atomic layer deposition of Mo on itself. The slab was cut from the crystal at rev-vdW-DF2's lattice (a = 3.149 Å), and is 6.7 Å thick, with its lowest 50% of atoms held. In rev-vdW-DF2's tests of this slab with Cl, CO and an adatom, a finer k-mesh than the energies' moved an energy of adsorption by up to 0.03 eV (1.5%), a wider cell (where the site was the same) by 0.02 eV (0.8%), and more held layers by 0.02 eV (0.9%), where the percentages are of those energies' mean size. ", "method": "Plane-wave PAW DFT in our DFT code. rev-vdW-DF2 made the structures and vibrations, from starts that learned potentials proposed, and r²SCAN+rVV10, optB88-vdW and RPBE are single points on those structures. optB88-vdW is close kin to rev-vdW-DF2, so their agreement shows little. RPBE has no dispersion, so it binds large fragments too weakly, to the slab and to each other. A star marks what is adsorbed. Energies are electronic, with no zero-point energy unless they say so. PET-MAD ran with D3 dispersion. The slab is Mo100, with its lowest 50 atoms held, in a cell of 1.75 nm² by 25 Å, with a dipole correction. Its k-mesh is 2×2 shifted for structures and 3×3 for energies, which are extrapolated from a Gaussian smearing of 0.2 eV. Each energy had a search for lower electronic states. rev-vdW-DF2's also tested for a magnet, and the other methods have spin only where it found one. In a bond or a structure the slab's atoms are marked (s) and the layer's (l), and z is from the slab's highest atom under the layer alone. Atoms count as bonded within 1.22 times the sum of their covalent radii plus 0.1 Å, and hollows of different stacking aren't told apart. Wavenumbers are with the slab held still, so by the reduced mass the stretch of a bond to one of its atoms is too low, by up to about half where that atom is much the lighter. The layer is held still too, so the stretch of a heavy atom's bond to one of its light atoms can be several times too low. The layer's copies are spectators, and whatever the equation names is added to them. Every structure has that same count, which stay whole on the slab but are arranged anew, and its energy is taken against the layer alone, as its own search arranged it, which needn't be the lowest way. What is added can squeeze the spectators into the rest of a small cell, which can cost more than on a wide face at this coverage. Only a metal atom that is added, bare or in a complex, may bond to spectators, and not if one of its ligands is their like. Any other bond to one counts as another species, and so as another step. Whether such a layer would form, or last at a process's temperature, isn't tested here. Each reactant and product is at its lowest found, in a cell of its own with the whole layer.", "the_layer_alone_in_rev-vdW-DF2": {"copies_by_their_bonds": {"C to 1 Mo; C to 2 Mo (×4)": 3, "C to 1 Mo (×2); C to 2 Mo; C to 3 Mo (×2)": 1}}, "search": "The learned potential PET-MAD began 18 scans and 40 guesses with the bonds half made, tried tops in 112 further arrangements of the spectators, and refined the lowest. DFT tried 2 of its lowest paths, and a lower one may exist. Moves between sites, of the spectators too, are taken to be faster than the step.", "known_errors": ["Against 15 barriers of small molecules on Ru, Rh, Ir and NiAl, derived from measurements (three are those of functionals that match molecular beams, one of them RPBE), the mean absolute error was 0.41 eV (46% of the mean size) in rev-vdW-DF2, 0.50 (55%) in r²SCAN+rVV10, 0.35 (39%) in optB88-vdW and 0.16 (18%) in RPBE. On average rev-vdW-DF2 put the 7 from the gas 0.56 eV (77%) too low, the 5 splittings on the surface 0.29 eV (31%) too low and the 3 recombinations 0.28 eV (22%) too high. In rev-vdW-DF2, 29 differences between them of over 0.2 eV (0.87 on average) were 58% off, and 86% had the right sign. So rev-vdW-DF2 missed our pass mark (0.2 eV and 25%, with differences under 50% off and 85% right in sign). RPBE met it. Trends between faces are barely tested. No measured case had a halogen, a precursor or a large ligand, or was on Mo or a silicide.", "That check is of clean faces. Among spectators only two values were checked, water's binding among O on Ru and CO's barrier to burning among O on Rh (with 0.44 of a layer, against the measured 0.5), and the mean absolute error was 0.18 eV (20% of the mean size) in rev-vdW-DF2, 0.33 (37%) in r²SCAN+rVV10, 0.18 (21%) in optB88-vdW and 0.27 (30%) in RPBE. These are too few for a pass.", "A lower arrangement may exist. A fragment that is no step's reactant has seldom had such a start.", "Of 161 random states and tops on covered faces, a search twice as long from another seed found one lower by over 0.1 eV for 29 (18%), by 1.12 eV at most, and only a higher one for 25. It found one for 1 of the 2 that had none.", "In 14 random cases with no spin in the narrower cells, VASP's r²SCAN+rVV10 gave the saddles' heights over their two ends within 0.008 eV of this program's on average (1.0% of their mean size), and 0.04 eV at worst."], "outcome": "The top is a saddle that was converged on DFT's forces, with a negative curvature along its mode. DFT relaxations from its two sides gave the structures before and after it. Those could stop at 0.05 eV/Å, so either may be a shelf and no true minimum.", "top_above_the_reactants_eV": {"covered": {"rev-vdW-DF2": 0.4, "r²SCAN+rVV10": 0.28, "optB88-vdW": 0.39, "RPBE": 0.56, "range": "0.28 eV, 69% of their mean size (0.12 eV without RPBE)"}, "clean": {"rev-vdW-DF2": 0.25, "r²SCAN+rVV10": 0.24, "optB88-vdW": 0.26, "RPBE": 0.31}}, "top_above_the_free_molecule_eV": {"covered": {"rev-vdW-DF2": -0.38, "r²SCAN+rVV10": -0.62, "optB88-vdW": -0.47, "RPBE": 1.1, "range": "1.72 eV, 268% of their mean size (0.24 eV without RPBE)", "signs": "differ, but only by RPBE's"}, "clean": {"rev-vdW-DF2": -1.16, "r²SCAN+rVV10": -1.31, "optB88-vdW": -1.15, "RPBE": -0.24}}, "top_above_the_products_eV": {"covered": {"rev-vdW-DF2": 2.28, "r²SCAN+rVV10": 2.43, "optB88-vdW": 2.16, "RPBE": 1.62, "range": "0.81 eV, 38% of their mean size (0.27 eV without RPBE)"}, "clean": {"rev-vdW-DF2": 2.32, "r²SCAN+rVV10": 2.55, "optB88-vdW": 2.22, "RPBE": 2.0}}, "reaction_energy_eV": {"covered": {"rev-vdW-DF2": -1.89, "r²SCAN+rVV10": -2.15, "optB88-vdW": -1.77, "RPBE": -1.06, "range": "1.09 eV, 63% of their mean size (0.38 eV without RPBE)", "signs": "agree"}, "clean": {"rev-vdW-DF2": -2.07, "r²SCAN+rVV10": -2.31, "optB88-vdW": -1.96, "RPBE": -1.69}}, "rates": {"about": "By transition-state theory, at kT/h over the highest in free energy of the top and the two sides, with no tunnelling, diffusion or count of equivalent paths. Where two fragments meet, a constant is per site, and is to be multiplied by both coverages. The adsorbate's atoms vibrate harmonically on a rigid slab, with imaginary modes and those under 50 cm⁻¹ raised to that, which understates the entropy of what is loosely bound. They leave out the layer's own vibrations and the entropy of its arrangements.", "°C": [200, 300, 400], "forward": {"rev-vdW-DF2_zero_point_change_to_the_top_eV": -0.06, "rev-vdW-DF2_prefactor_over_the_top_at_300_°C_per_s": "1.1e+13", "log10_rate_constant_per_s": {"rev-vdW-DF2": [9.4, 10.0, 10.5], "r²SCAN+rVV10": [10.6, 11.1, 11.4], "optB88-vdW": [9.5, 10.1, 10.6], "RPBE": [7.6, 8.6, 9.3], "range": [3.0, 2.5, 2.1], "range_without_RPBE": [1.2, 1.1, 0.9]}}, "backward": {"rev-vdW-DF2_zero_point_change_to_the_top_eV": 0.0, "rev-vdW-DF2_prefactor_over_the_top_at_300_°C_per_s": "1.7e+14", "log10_rate_constant_per_s": {"rev-vdW-DF2": [-10.2, -5.8, -2.8], "r²SCAN+rVV10": [-11.8, -7.2, -3.9], "optB88-vdW": [-8.9, -4.7, -1.8], "RPBE": [-3.1, 0.0, 2.2], "range": [8.7, 7.2, 6.1], "range_without_RPBE": [2.9, 2.5, 2.1]}}, "from_the_gas": {"about": "Of an ideal gas that is trapped at every collision, and then either leaves or takes this step, on 15 sites a nm². It assumes a free way to where the path begins, which may be a ready hole in the layer, so the real chance may be orders of magnitude lower.", "collisions_per_site_and_s_at_10_Pa": [6500.0, 5900.0, 5400.0], "log10_chance_per_collision_if_the_way_in_is_free": {"rev-vdW-DF2": [0.0, -0.2, -0.3], "r²SCAN+rVV10": [0.0, 0.0, 0.0], "optB88-vdW": [0.0, 0.0, -0.1], "RPBE": [-14.8, -12.7, -11.1], "range": [14.8, 12.7, 11.1], "range_without_RPBE": [0.0, 0.2, 0.3]}}}, "in_rev-vdW-DF2": {"apart": {"CH3CH2I*": "I to 2 Mo", "C2H5*": "C to 3 Mo; H to 1 Mo (×2); C to 1 Mo", "I*": "I to 3 Mo"}, "along_the_path": {"before": {"eV_against_the_top_on_the_structures_mesh": -0.02, "parting_C5–I8_Å": 2.5, "bonded": "I to 3 Mo"}, "top": {"eV_against_the_top_on_the_structures_mesh": 0.0, "parting_C5–I8_Å": 2.73, "bonded": "I to 4 Mo"}, "after": {"eV_against_the_top_on_the_structures_mesh": -0.11, "parting_C5–I8_Å": 4.31, "bonded": "I to 4 Mo"}}, "at_the_top": {"bonds_to_the_slab_Å": {"I8–Mo(s)": [2.77, 2.98, 3.03, 3.38]}, "own_bonds_Å": {"C1–H2": 1.1, "C1–H3": 1.11, "C1–H4": 1.1, "C1–C5": 1.49, "C5–H6": 1.09, "C5–H7": 1.1}, "bader_charge_e": -0.4, "bader_charges_e": {"C1": 0.03, "H2": -0.01, "H3": 0.0, "H4": -0.0, "C5": -0.13, "H6": 0.0, "H7": -0.0, "I8": -0.29}, "work_function_eV": {"the_layer_alone": 3.34, "with_it": 3.38}, "moment_of_the_cell_μB": 0.54, "wavenumbers_cm-1": "145i 45 62 73 83 104 120 160 178 486 725 811 959 1040 1178 1346 1414 1427 1432 2864 2941 2989 2997 3086", "to_the_nearest_spectators_Å": ["I8–H(l) 2.72", "I8–H(l) 3.02", "I8–H(l) 3.13"], "structure_Å": "C1 0.00 0.00 5.17; H2 -0.91 -0.48 5.57; H3 0.59 0.32 6.06; H4 -0.30 0.92 4.65; C5 0.78 -0.92 4.29; H6 1.01 -1.91 4.68; H7 1.58 -0.49 3.68; I8 -0.91 -1.60 2.25; Mo(s) -0.29 -0.43 -0.19; Mo(s) 0.70 -3.07 0.21; Mo(s) -3.14 -0.39 0.02; Mo(s) -2.13 -2.98 -0.16; H(l) 0.27 -3.71 3.50; H(l) -1.52 1.33 2.66; H(l) -2.43 -4.25 2.95"}}, "notes": ["Some of the clean face's values are from a cell of another width.", "In RPBE the reactant lies above the free molecule at this structure, so barriers and rates from that state mean little there."], "doubts": ["The barrier to getting through the layer from the gas has no estimate here, and may be what limits this step.", "Some of these results are doubtful; see the notes after them."], "notes_on_the_results": {"doubts": ["In rev-vdW-DF2 the minimum just after the top is shallow, and lies about 2.17 eV above the products' own states. The way on from there wasn't followed, so the barrier may be too low.", "Past the top one product has yet to bond to the surface. DFT didn't follow the rest of the way, so the barrier may be too low."]}, "run_times": ["a search for a fragment's layers with the learned potential PET-MAD (244 atoms): 8,285 s on 16 vCPUs (AMD EPYC).", "anneals by molecular dynamics, and relaxations with a learned potential, and not DFT (164 atoms): 132 s on one shared H100.", "relaxations with a learned potential, and not DFT (164 atoms): 2 s on one shared H100.", "rev-vdW-DF2 relaxation of a slab in our DFT code, 4 runs (164 atoms): 325 to 925 s each on 16 vCPUs (AMD EPYC).", "a run of our DFT code that needed more memory, 2 runs (164 to 172 atoms): 347 to 374 s each on 16 vCPUs (AMD EPYC).", "rev-vdW-DF2 single point on a slab in our DFT code, with a search for lower electronic states, 3 runs (164 to 172 atoms): 279 to 1,216 s each on 32 vCPUs (AMD EPYC, Intel Xeon).", "a search for a fragment's poses with the learned potential PET-MAD (108 atoms): 541 s on 16 vCPUs (AMD EPYC).", "a search for a step's saddles with the learned potential PET-MAD, 2 runs (108 to 172 atoms): 1,300 to 5,343 s each on 16 vCPUs (AMD EPYC).", "a search for a fragment's poses among spectators with the learned potential PET-MAD (172 atoms): 1,274 s on 16 vCPUs (Intel Xeon).", "rev-vdW-DF2 search for a saddle and its ends in our DFT code, with the learned potential PET-MAD choosing the steps, 2 runs (172 atoms): 8,669 to 11,578 s each on 16 vCPUs (AMD EPYC, Intel Xeon).", "rev-vdW-DF2 single point on a slab in our DFT code, with a search for lower electronic states, 2 runs (164 atoms): 218 to 1,869 s each on 16 vCPUs (Intel Xeon).", "r²SCAN+rVV10 single point on a slab in our DFT code, with a search for lower electronic states (164 atoms): 633 s on 16 vCPUs (Intel Xeon).", "optB88-vdW single point on a slab in our DFT code, with a search for lower electronic states (164 atoms): 138 s on 16 vCPUs (AMD EPYC).", "RPBE single point on a slab in our DFT code, with a search for lower electronic states (164 atoms): 348 s on 16 vCPUs (Intel Xeon).", "r²SCAN+rVV10 single point on a slab in our DFT code, with a search for lower electronic states, 2 runs (172 atoms): 664 to 1,019 s each on 32 vCPUs (Intel Xeon).", "optB88-vdW single point on a slab in our DFT code, with a search for lower electronic states, 2 runs (172 atoms): 294 to 376 s each on 32 vCPUs (AMD EPYC).", "RPBE single point on a slab in our DFT code, with a search for lower electronic states, 2 runs (172 atoms): 185 to 191 s each on 32 vCPUs (AMD EPYC).", "rev-vdW-DF2 force constants of an adsorbate by finite differences in our DFT code, 4 runs (172 atoms): 951 to 5,653 s each on 16 vCPUs (AMD EPYC, Intel Xeon)."]}